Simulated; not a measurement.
{"formula": "PdInSn", "space_group": "F-43m", "property": "Bader charges", "method": {"name": "r²SCAN, with Bader's analysis of the density", "program": "our DFT code", "known_error": "In our tests on over 100 crystals, our DFT code's and VASP's mean charges of an element differed by 0.01 e in the median, and by about 0.3 e at most, in perchlorates, where our DFT code's match a calculation with all the electrons."}, "notes": ["A Bader charge is not an oxidation state: in a salt it's usually smaller, and in an alloy it also counts how the atoms share the space.", "Our own script averages the atoms' charges, and gives any maximum of the density on a bond between two like atoms of a non-metal or metalloid to those atoms.", "Electrons between the atoms, as in an electride, count as an atom's unless the density has a maximum there.", "The values leave out spin–orbit coupling."], "structure": {"cell": {"a": 6.424}, "sites": [["Pd", "4a", 0, 0, 0], ["In", "4c", 0.25, 0.25, 0.25], ["Sn", "4d", 0.75, 0.75, 0.75]], "relaxed_in": "r²SCAN", "starting_structure": "a calculated one from the Alexandria database"}, "values": {"mean_charges_e": {"Pd": -0.87, "In": 0.54, "Sn": 0.33}, "mean_basin_volumes_Å3": {"Pd": 21.4, "In": 20.9, "Sn": 24.0}}, "ground_state": {"method": "r²SCAN", "program": "our DFT code", "energy_above_hull_meV_per_atom": 0, "magnetic_order": "none"}, "run_times": {"this_property": ["Our DFT code, r²SCAN single point with Bader charges (3 atoms, 15×15×15 k-mesh): 11 s on 4 vCPUs (AMD EPYC)."]}}